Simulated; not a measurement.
{"formula": "Bi3ZrNbO9", "space_group": "P2_1", "property": "electric field gradients and quadrupole couplings", "method": {"name": "r²SCAN", "program": "dft", "known_error": "In our tests on 74 crystals, 83 quadrupole couplings of various elements lay typically 10% from the measured ones, and within 25% four times in five, though small ones can be far off."}, "notes": ["The gradients are for atoms at rest. Vzz is the tensor's principal value of largest size. A coupling is the size of eQVzz/h, for the isotope's tabulated quadrupole moment Q (Stone, IAEA, INDC(NDS)-0833, 2021, and for Bi arXiv:2503.19488). A site's number counts its element's sites in the structure's order. The gradients are calculated with harder PAW data than usual, which can change the gradients at elements other than Bi by about a tenth.", "Spin–orbit coupling is left out, which can move the gradients at and beside Bi. In our tests it moved some heavy elements' by next to nothing, and Bi's in Bi₂Se₃ by over half.", "The remaining notes are on the crystal's structure and ground state.", "With spin–orbit coupling a gap in r²SCAN is usually too narrow, so it needn't be nearer the real one than the gap without."], "caution": "Some of these results are doubtful; see the notes after them.", "values": {"sites": {"Bi1": {"Vzz_1e21_V_per_m2": -45.8, "asymmetry": 0.55, "Vzz_axis": "at 24° to its shortest bond (to O)", "isotope": "209Bi", "quadrupole_coupling_size_MHz": 467, "highest_NQR_line_MHz": 75.9}, "Bi2": {"Vzz_1e21_V_per_m2": 26.1, "asymmetry": 0.66, "Vzz_axis": "at 85° to its shortest bond (to O)", "isotope": "209Bi", "quadrupole_coupling_size_MHz": 266, "highest_NQR_line_MHz": 42.7}, "Bi3": {"Vzz_1e21_V_per_m2": -50.1, "asymmetry": 0.17, "Vzz_axis": "at 20° to its shortest bond (to O)", "isotope": "209Bi", "quadrupole_coupling_size_MHz": 512, "highest_NQR_line_MHz": 85.1}, "Zr": {"Vzz_1e21_V_per_m2": 5.72, "asymmetry": 0.63, "isotope": "91Zr", "quadrupole_coupling_size_MHz": 24.4, "highest_NQR_line_MHz": 6.85}, "Nb": {"Vzz_1e21_V_per_m2": 7.03, "asymmetry": 0.33, "isotope": "93Nb", "quadrupole_coupling_size_MHz": 54.4, "highest_NQR_line_MHz": 8.98}, "O1": {"Vzz_1e21_V_per_m2": -2.24, "asymmetry": 0.48, "isotope": "17O", "quadrupole_coupling_size_MHz": 1.38, "highest_NQR_line_MHz": 0.399}, "O2": {"Vzz_1e21_V_per_m2": -1.31, "asymmetry": 0.43, "isotope": "17O", "quadrupole_coupling_size_MHz": 0.808, "highest_NQR_line_MHz": 0.235}, "O3": {"Vzz_1e21_V_per_m2": -1.41, "asymmetry": 0.43, "isotope": "17O", "quadrupole_coupling_size_MHz": 0.87, "highest_NQR_line_MHz": 0.252}, "O4": {"Vzz_1e21_V_per_m2": -4.94, "asymmetry": 0.7, "isotope": "17O", "quadrupole_coupling_size_MHz": 3.05, "highest_NQR_line_MHz": 0.849}, "O5": {"Vzz_1e21_V_per_m2": 3.85, "asymmetry": 0.88, "isotope": "17O", "quadrupole_coupling_size_MHz": 2.38, "highest_NQR_line_MHz": 0.642}, "O6": {"Vzz_1e21_V_per_m2": 3.6, "asymmetry": 0.95, "isotope": "17O", "quadrupole_coupling_size_MHz": 2.23, "highest_NQR_line_MHz": 0.594}, "O7": {"Vzz_1e21_V_per_m2": 3.62, "asymmetry": 0.2, "isotope": "17O", "quadrupole_coupling_size_MHz": 2.24, "highest_NQR_line_MHz": 0.668}, "O8": {"Vzz_1e21_V_per_m2": -2.75, "asymmetry": 0.32, "isotope": "17O", "quadrupole_coupling_size_MHz": 1.7, "highest_NQR_line_MHz": 0.5}, "O9": {"Vzz_1e21_V_per_m2": -1.37, "asymmetry": 0.35, "isotope": "17O", "quadrupole_coupling_size_MHz": 0.845, "highest_NQR_line_MHz": 0.248}}}, "structure": {"cell": {"a": 5.5, "b": 5.569, "c": 13.308, "beta": 101.78}, "sites": [["Bi", "2a", 0.0132, 0, 0.095], ["Bi", "2a", 0.2584, 0.0152, 0.4969], ["Bi", "2a", 0.4248, 0.9689, 0.9002], ["Zr", "2a", 0.3341, 0.5731, 0.6727], ["Nb", "2a", 0.161, 0.5743, 0.3253], ["O", "2a", 0.0227, 0.5733, 0.1883], ["O", "2a", 0.0187, 0.8117, 0.6253], ["O", "2a", 0.0905, 0.2978, 0.6253], ["O", "2a", 0.2269, 0.7754, 0.9984], ["O", "2a", 0.2618, 0.2717, 1.0003], ["O", "2a", 0.3358, 0.6021, 0.8212], ["O", "2a", 0.338, 0.618, 0.5023], ["O", "2a", 0.3464, 0.89, 0.332], ["O", "2a", 0.467, 0.4039, 0.3306]], "relaxed_in": "r²SCAN", "starting_structure": "a guess, made by putting other elements into another crystal's structure, and relaxing or resizing it with learned potentials"}, "ground_state": {"method": "r²SCAN", "program": "dft", "energy_above_hull_meV_per_atom": 5, "magnetic_order": "none"}, "notes_on_the_results": {"notes": ["By Löwdin's projections, Bi1's p orbital along the axis of Vzz holds 0.63 electrons, and the two across it 0.51 each on average; Bi2's p orbital along the axis of Vzz holds 0.48 electrons, and the two across it 0.53 each on average; Bi3's p orbital along the axis of Vzz holds 0.63 electrons, and the two across it 0.51 each on average. These counts move charge from anions to cations, so they compare only between sites with like neighbours, and to about 0.03 electron. In our tests an imbalance of under 0.2 electron followed the gradient poorly.", "Where the asymmetry is near 1, Vzz's sign and axis say little.", "The remaining notes are on the crystal's structure and ground state.", "Without spin–orbit coupling, a wide gap in r²SCAN of an oxide of Bi is typically within about 10% of the measured edge of absorption."]}, "run_times": {"this_property": ["r²SCAN single point with electric field gradients (28 atoms, 112 k-points, 800 eV cutoff): 60 s on 16 vCPUs (AMD EPYC).", "r²SCAN single point (28 atoms, 112 k-points): 32 s on 16 vCPUs (AMD EPYC).", "Together these used 25 vCPU-minutes."]}}